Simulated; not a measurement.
{"series": "on β-Si₃N₄(0001) with 6.0 NH₂ and 6.0 NH per nm²: first InMe₃ binds at N–H and loses Me as CH₄; and in this step NH₃ replaces the grafted group's Me with NH₂, releasing CH₄, with or without a helper, whose own adsorption counts in energies from the gas", "what_changes": "the helping molecule", "about": "These values are gathered from the members' own records, and the series may have further members that aren't given here. A pair of members is compared in the methods that have both. The methods disagree on it if two put it in opposite orders, each by more than any stated margin, and it's otherwise too close to tell if one is within that margin. Signs are counted likewise. A percentage is null where the mean size is within the margin. Agreement between methods doesn't show that they're right.", "quantities": [{"quantity": "the barrier from the lowest earlier minimum on the surface to the saddle, in eV", "methods_and_checks": ["Plane-wave PAW DFT on slabs in the DFT code, with no zero-point terms. A learned potential proposed the structures, r²SCAN+rVV10 converged them, and any other method is a single point on those. This sort of step missed our check against measurements. Against 4 measured apparent activation energies, of silanes with silica's OH and of water with Al–CH₃, with zero-point terms added, r²SCAN+rVV10 was off by 0.27 eV on average (31% of their mean size), and too low in 2. On the same structures the error was 0.26 eV (30%) in HSE06-D3(BJ), 0.28 eV (33%) in rev-vdW-DF2, 0.48 eV (56%) in RPBE. Of 5 differences over 0.3 eV between those cases, r²SCAN+rVV10 had the right sign in 3, and was off by 0.45 eV (55%) on average. One reference was measured in supercritical CO₂, and one is our slope through two measured rates. No barrier of a metal precursor, or on a nitride, was checked. As a rough test of energies, one molecule's ligand exchanges in r²SCAN+rVV10 released this share of a whole cycle's measured heat, which includes the film's condensation: 72% for Al₂O₃. RPBE has no dispersion term, so can put a state that dispersion binds, as it does a large adsorbed molecule, far too high. The methods' agreement is therefore also counted without it."], "members": [{"member": "none", "r²SCAN+rVV10": 1.29, "HSE06-D3(BJ)": 1.39, "rev-vdW-DF2": 1.31, "RPBE": 1.43, "ωB97M-V": 1.48}, {"member": "one NH₃ from the gas, which passes the proton on", "r²SCAN+rVV10": 1.34, "HSE06-D3(BJ)": 1.45, "rev-vdW-DF2": 1.35, "RPBE": 1.4, "ωB97M-V": 1.51}], "agreement": {"margin": 0.03, "all methods but RPBE": {"on_each_member's_sign": {"agree": 2, "disagree": 0}, "on_each_pair's_order": {"agree": 0, "disagree": 0, "too_close_to_tell": 1}}, "all methods": {"on_each_member's_sign": {"agree": 2, "disagree": 0}, "on_each_pair's_order": {"agree": 0, "disagree": 0, "too_close_to_tell": 1}}, "HSE06-D3(BJ) against r²SCAN+rVV10": {"on_each_member's_sign": {"agree": 2, "disagree": 0}, "on_each_pair's_order": {"agree": 1, "disagree": 0}, "mean_difference": 0.105, "mean_absolute_difference_as_percent_of_the_mean_size": 8.0, "mean_absolute_difference_in_changes_between_members_as_percent_of_their_mean_size": 20.0}, "rev-vdW-DF2 against r²SCAN+rVV10": {"on_each_member's_sign": {"agree": 2, "disagree": 0}, "on_each_pair's_order": {"agree": 1, "disagree": 0}, "mean_difference": 0.015, "mean_absolute_difference_as_percent_of_the_mean_size": 1.1, "mean_absolute_difference_in_changes_between_members_as_percent_of_their_mean_size": 20.0}, "ωB97M-V against r²SCAN+rVV10": {"on_each_member's_sign": {"agree": 2, "disagree": 0}, "on_each_pair's_order": {"agree": 0, "disagree": 0, "too_close_to_tell": 1}, "mean_difference": 0.18, "mean_absolute_difference_as_percent_of_the_mean_size": 13.7, "mean_absolute_difference_in_changes_between_members_as_percent_of_their_mean_size": 40.0}, "RPBE against r²SCAN+rVV10": {"on_each_member's_sign": {"agree": 2, "disagree": 0}, "on_each_pair's_order": {"agree": 0, "disagree": 0, "too_close_to_tell": 1}, "mean_difference": 0.1, "mean_absolute_difference_as_percent_of_the_mean_size": 7.6, "mean_absolute_difference_in_changes_between_members_as_percent_of_their_mean_size": 160.0}}}, {"quantity": "the largest rise on the whole way from the reactants to the products, any desorption included, in eV", "methods_and_checks": ["Plane-wave PAW DFT on slabs in the DFT code, with no zero-point terms. A learned potential proposed the structures, r²SCAN+rVV10 converged them, and any other method is a single point on those. This sort of step missed our check against measurements. Against 4 measured apparent activation energies, of silanes with silica's OH and of water with Al–CH₃, with zero-point terms added, r²SCAN+rVV10 was off by 0.27 eV on average (31% of their mean size), and too low in 2. On the same structures the error was 0.26 eV (30%) in HSE06-D3(BJ), 0.28 eV (33%) in rev-vdW-DF2, 0.48 eV (56%) in RPBE. Of 5 differences over 0.3 eV between those cases, r²SCAN+rVV10 had the right sign in 3, and was off by 0.45 eV (55%) on average. One reference was measured in supercritical CO₂, and one is our slope through two measured rates. No barrier of a metal precursor, or on a nitride, was checked. As a rough test of energies, one molecule's ligand exchanges in r²SCAN+rVV10 released this share of a whole cycle's measured heat, which includes the film's condensation: 72% for Al₂O₃. RPBE has no dispersion term, so can put a state that dispersion binds, as it does a large adsorbed molecule, far too high. The methods' agreement is therefore also counted without it."], "members": [{"member": "none", "r²SCAN+rVV10": 1.29, "HSE06-D3(BJ)": 1.39, "rev-vdW-DF2": 1.31, "RPBE": 1.43, "ωB97M-V": 1.48}, {"member": "one NH₃ from the gas, which passes the proton on", "r²SCAN+rVV10": 1.34, "HSE06-D3(BJ)": 1.45, "rev-vdW-DF2": 1.35, "RPBE": 1.4, "ωB97M-V": 1.51}], "agreement": {"margin": 0.03, "all methods but RPBE": {"on_each_member's_sign": {"agree": 2, "disagree": 0}, "on_each_pair's_order": {"agree": 0, "disagree": 0, "too_close_to_tell": 1}}, "all methods": {"on_each_member's_sign": {"agree": 2, "disagree": 0}, "on_each_pair's_order": {"agree": 0, "disagree": 0, "too_close_to_tell": 1}}, "HSE06-D3(BJ) against r²SCAN+rVV10": {"on_each_member's_sign": {"agree": 2, "disagree": 0}, "on_each_pair's_order": {"agree": 1, "disagree": 0}, "mean_difference": 0.105, "mean_absolute_difference_as_percent_of_the_mean_size": 8.0, "mean_absolute_difference_in_changes_between_members_as_percent_of_their_mean_size": 20.0}, "rev-vdW-DF2 against r²SCAN+rVV10": {"on_each_member's_sign": {"agree": 2, "disagree": 0}, "on_each_pair's_order": {"agree": 1, "disagree": 0}, "mean_difference": 0.015, "mean_absolute_difference_as_percent_of_the_mean_size": 1.1, "mean_absolute_difference_in_changes_between_members_as_percent_of_their_mean_size": 20.0}, "ωB97M-V against r²SCAN+rVV10": {"on_each_member's_sign": {"agree": 2, "disagree": 0}, "on_each_pair's_order": {"agree": 0, "disagree": 0, "too_close_to_tell": 1}, "mean_difference": 0.18, "mean_absolute_difference_as_percent_of_the_mean_size": 13.7, "mean_absolute_difference_in_changes_between_members_as_percent_of_their_mean_size": 40.0}, "RPBE against r²SCAN+rVV10": {"on_each_member's_sign": {"agree": 2, "disagree": 0}, "on_each_pair's_order": {"agree": 0, "disagree": 0, "too_close_to_tell": 1}, "mean_difference": 0.1, "mean_absolute_difference_as_percent_of_the_mean_size": 7.6, "mean_absolute_difference_in_changes_between_members_as_percent_of_their_mean_size": 160.0}}}, {"quantity": "the saddle's energy from the gas, in eV", "methods_and_checks": ["Plane-wave PAW DFT on slabs in the DFT code, with no zero-point terms. A learned potential proposed the structures, r²SCAN+rVV10 converged them, and any other method is a single point on those. This sort of step missed our check against measurements. Against 4 measured apparent activation energies, of silanes with silica's OH and of water with Al–CH₃, with zero-point terms added, r²SCAN+rVV10 was off by 0.27 eV on average (31% of their mean size), and too low in 2. On the same structures the error was 0.26 eV (30%) in HSE06-D3(BJ), 0.28 eV (33%) in rev-vdW-DF2, 0.48 eV (56%) in RPBE. Of 5 differences over 0.3 eV between those cases, r²SCAN+rVV10 had the right sign in 3, and was off by 0.45 eV (55%) on average. One reference was measured in supercritical CO₂, and one is our slope through two measured rates. No barrier of a metal precursor, or on a nitride, was checked. As a rough test of energies, one molecule's ligand exchanges in r²SCAN+rVV10 released this share of a whole cycle's measured heat, which includes the film's condensation: 72% for Al₂O₃. RPBE has no dispersion term, so can put a state that dispersion binds, as it does a large adsorbed molecule, far too high. The methods' agreement is therefore also counted without it."], "members": [{"member": "none", "r²SCAN+rVV10": 0.89, "HSE06-D3(BJ)": 0.99, "rev-vdW-DF2": 0.93, "RPBE": 1.35, "ωB97M-V": 1.1}, {"member": "one NH₃ from the gas, which passes the proton on", "r²SCAN+rVV10": 0.56, "HSE06-D3(BJ)": 0.65, "rev-vdW-DF2": 0.61, "RPBE": 1.24, "ωB97M-V": 0.77}], "agreement": {"margin": 0.03, "all methods but RPBE": {"on_each_member's_sign": {"agree": 2, "disagree": 0}, "on_each_pair's_order": {"agree": 1, "disagree": 0}}, "all methods": {"on_each_member's_sign": {"agree": 2, "disagree": 0}, "on_each_pair's_order": {"agree": 1, "disagree": 0}}, "HSE06-D3(BJ) against r²SCAN+rVV10": {"on_each_member's_sign": {"agree": 2, "disagree": 0}, "on_each_pair's_order": {"agree": 1, "disagree": 0}, "mean_difference": 0.095, "mean_absolute_difference_as_percent_of_the_mean_size": 13.1, "mean_absolute_difference_in_changes_between_members_as_percent_of_their_mean_size": 3.0}, "rev-vdW-DF2 against r²SCAN+rVV10": {"on_each_member's_sign": {"agree": 2, "disagree": 0}, "on_each_pair's_order": {"agree": 1, "disagree": 0}, "mean_difference": 0.045, "mean_absolute_difference_as_percent_of_the_mean_size": 6.2, "mean_absolute_difference_in_changes_between_members_as_percent_of_their_mean_size": 3.0}, "ωB97M-V against r²SCAN+rVV10": {"on_each_member's_sign": {"agree": 2, "disagree": 0}, "on_each_pair's_order": {"agree": 1, "disagree": 0}, "mean_difference": 0.21, "mean_absolute_difference_as_percent_of_the_mean_size": 29.0, "mean_absolute_difference_in_changes_between_members_as_percent_of_their_mean_size": 0.0}, "RPBE against r²SCAN+rVV10": {"on_each_member's_sign": {"agree": 2, "disagree": 0}, "on_each_pair's_order": {"agree": 1, "disagree": 0}, "mean_difference": 0.57, "mean_absolute_difference_as_percent_of_the_mean_size": 78.6, "mean_absolute_difference_in_changes_between_members_as_percent_of_their_mean_size": 66.7}}}, {"quantity": "the adsorption energy, in eV", "methods_and_checks": ["Plane-wave PAW DFT on slabs in the DFT code, with no zero-point terms. A learned potential proposed the structures, r²SCAN+rVV10 converged them, and any other method is a single point on those. This sort of step missed our check against measurements. Against 4 measured apparent activation energies, of silanes with silica's OH and of water with Al–CH₃, with zero-point terms added, r²SCAN+rVV10 was off by 0.27 eV on average (31% of their mean size), and too low in 2. On the same structures the error was 0.26 eV (30%) in HSE06-D3(BJ), 0.28 eV (33%) in rev-vdW-DF2, 0.48 eV (56%) in RPBE. Of 5 differences over 0.3 eV between those cases, r²SCAN+rVV10 had the right sign in 3, and was off by 0.45 eV (55%) on average. One reference was measured in supercritical CO₂, and one is our slope through two measured rates. No barrier of a metal precursor, or on a nitride, was checked. As a rough test of energies, one molecule's ligand exchanges in r²SCAN+rVV10 released this share of a whole cycle's measured heat, which includes the film's condensation: 72% for Al₂O₃. RPBE has no dispersion term, so can put a state that dispersion binds, as it does a large adsorbed molecule, far too high. The methods' agreement is therefore also counted without it."], "members": [{"member": "none", "r²SCAN+rVV10": -0.4, "HSE06-D3(BJ)": -0.4, "rev-vdW-DF2": -0.37, "RPBE": -0.08, "ωB97M-V": -0.38}, {"member": "one NH₃ from the gas, which passes the proton on", "r²SCAN+rVV10": -0.79, "HSE06-D3(BJ)": -0.8, "rev-vdW-DF2": -0.73, "RPBE": -0.16, "ωB97M-V": -0.74}], "agreement": {"margin": 0.03, "all methods but RPBE": {"on_each_member's_sign": {"agree": 2, "disagree": 0}, "on_each_pair's_order": {"agree": 1, "disagree": 0}}, "all methods": {"on_each_member's_sign": {"agree": 2, "disagree": 0}, "on_each_pair's_order": {"agree": 1, "disagree": 0}}, "HSE06-D3(BJ) against r²SCAN+rVV10": {"on_each_member's_sign": {"agree": 2, "disagree": 0}, "on_each_pair's_order": {"agree": 1, "disagree": 0}, "mean_difference": -0.005, "mean_absolute_difference_as_percent_of_the_mean_size": 0.8, "mean_absolute_difference_in_changes_between_members_as_percent_of_their_mean_size": 2.6}, "rev-vdW-DF2 against r²SCAN+rVV10": {"on_each_member's_sign": {"agree": 2, "disagree": 0}, "on_each_pair's_order": {"agree": 1, "disagree": 0}, "mean_difference": 0.045, "mean_absolute_difference_as_percent_of_the_mean_size": 7.6, "mean_absolute_difference_in_changes_between_members_as_percent_of_their_mean_size": 7.7}, "ωB97M-V against r²SCAN+rVV10": {"on_each_member's_sign": {"agree": 2, "disagree": 0}, "on_each_pair's_order": {"agree": 1, "disagree": 0}, "mean_difference": 0.035, "mean_absolute_difference_as_percent_of_the_mean_size": 5.9, "mean_absolute_difference_in_changes_between_members_as_percent_of_their_mean_size": 7.7}, "RPBE against r²SCAN+rVV10": {"on_each_member's_sign": {"agree": 2, "disagree": 0}, "on_each_pair's_order": {"agree": 1, "disagree": 0}, "mean_difference": 0.475, "mean_absolute_difference_as_percent_of_the_mean_size": 79.8, "mean_absolute_difference_in_changes_between_members_as_percent_of_their_mean_size": 79.5}}}, {"quantity": "the reaction energy, in eV", "methods_and_checks": ["Plane-wave PAW DFT on slabs in the DFT code, with no zero-point terms. A learned potential proposed the structures, r²SCAN+rVV10 converged them, and any other method is a single point on those. This sort of step missed our check against measurements. Against 4 measured apparent activation energies, of silanes with silica's OH and of water with Al–CH₃, with zero-point terms added, r²SCAN+rVV10 was off by 0.27 eV on average (31% of their mean size), and too low in 2. On the same structures the error was 0.26 eV (30%) in HSE06-D3(BJ), 0.28 eV (33%) in rev-vdW-DF2, 0.48 eV (56%) in RPBE. Of 5 differences over 0.3 eV between those cases, r²SCAN+rVV10 had the right sign in 3, and was off by 0.45 eV (55%) on average. One reference was measured in supercritical CO₂, and one is our slope through two measured rates. No barrier of a metal precursor, or on a nitride, was checked. As a rough test of energies, one molecule's ligand exchanges in r²SCAN+rVV10 released this share of a whole cycle's measured heat, which includes the film's condensation: 72% for Al₂O₃. RPBE has no dispersion term, so can put a state that dispersion binds, as it does a large adsorbed molecule, far too high. The methods' agreement is therefore also counted without it."], "members": [{"member": "none", "r²SCAN+rVV10": -0.7, "HSE06-D3(BJ)": -0.63, "rev-vdW-DF2": -0.64, "RPBE": -0.66, "ωB97M-V": -0.62}, {"member": "one NH₃ from the gas, which passes the proton on", "r²SCAN+rVV10": -0.7, "HSE06-D3(BJ)": -0.63, "rev-vdW-DF2": -0.64, "RPBE": -0.66, "ωB97M-V": -0.62}], "agreement": {"margin": 0.03, "all methods but RPBE": {"on_each_member's_sign": {"agree": 2, "disagree": 0}, "on_each_pair's_order": {"agree": 0, "disagree": 0, "too_close_to_tell": 1}}, "all methods": {"on_each_member's_sign": {"agree": 2, "disagree": 0}, "on_each_pair's_order": {"agree": 0, "disagree": 0, "too_close_to_tell": 1}}, "HSE06-D3(BJ) against r²SCAN+rVV10": {"on_each_member's_sign": {"agree": 2, "disagree": 0}, "on_each_pair's_order": {"agree": 0, "disagree": 0, "too_close_to_tell": 1}, "mean_difference": 0.07, "mean_absolute_difference_as_percent_of_the_mean_size": 10.0, "mean_absolute_difference_in_changes_between_members_as_percent_of_their_mean_size": null}, "rev-vdW-DF2 against r²SCAN+rVV10": {"on_each_member's_sign": {"agree": 2, "disagree": 0}, "on_each_pair's_order": {"agree": 0, "disagree": 0, "too_close_to_tell": 1}, "mean_difference": 0.06, "mean_absolute_difference_as_percent_of_the_mean_size": 8.6, "mean_absolute_difference_in_changes_between_members_as_percent_of_their_mean_size": null}, "ωB97M-V against r²SCAN+rVV10": {"on_each_member's_sign": {"agree": 2, "disagree": 0}, "on_each_pair's_order": {"agree": 0, "disagree": 0, "too_close_to_tell": 1}, "mean_difference": 0.08, "mean_absolute_difference_as_percent_of_the_mean_size": 11.4, "mean_absolute_difference_in_changes_between_members_as_percent_of_their_mean_size": null}, "RPBE against r²SCAN+rVV10": {"on_each_member's_sign": {"agree": 2, "disagree": 0}, "on_each_pair's_order": {"agree": 0, "disagree": 0, "too_close_to_tell": 1}, "mean_difference": 0.04, "mean_absolute_difference_as_percent_of_the_mean_size": 5.7, "mean_absolute_difference_in_changes_between_members_as_percent_of_their_mean_size": null}}}]}